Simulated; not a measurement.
{"formula": "Ni5Pt7", "space_group": "P-1", "property": "electric field gradients and quadrupole couplings", "method": {"name": "r²SCAN", "program": "our DFT code", "known_error": "These runs use our DFT code's usual PAW data, as the ground state did."}, "notes": ["The gradients are for atoms at rest. Vzz is the tensor's principal value of largest size. A coupling is the size of eQVzz/h, for the isotope's tabulated quadrupole moment Q (Stone, IAEA, INDC(NDS)-0833, 2021). A site's number counts its element's sites in the structure's order.", "Spin–orbit coupling is left out, which can move the gradients at and beside Pt. In our tests it moved some heavy elements' by next to nothing, and Bi's in Bi₂Se₃ by over half.", "The gradients are those of the magnetic state, whose order, uneven filling of the orbitals or slight distortion can give a site a gradient or an asymmetry that the structure's symmetry forbids. Where it makes a site's atoms differ, the largest is given. An NQR line leaves out the hyperfine field of that order, which would split it.", "The remaining notes are on the crystal's structure and ground state.", "r²SCAN can give a metal moments that are too large, or that the real one lacks, and can choose the wrong order."], "caution": "Some of these results are doubtful; see the notes after them.", "values": {"sites": {"Ni1": {"Vzz_1e21_V_per_m2": -2.12, "asymmetry": 0.66, "isotope": "61Ni", "quadrupole_coupling_size_MHz": 8.3, "highest_NQR_line_MHz": 4.44}, "Ni2": {"Vzz_1e21_V_per_m2": -2.21, "asymmetry": 0.23, "isotope": "61Ni", "quadrupole_coupling_size_MHz": 8.67, "highest_NQR_line_MHz": 4.37}, "Ni3": {"Vzz_1e21_V_per_m2": 2.18, "asymmetry": 0.82, "isotope": "61Ni", "quadrupole_coupling_size_MHz": 8.55, "highest_NQR_line_MHz": 4.73}, "Pt1": {"Vzz_1e21_V_per_m2": 6.59, "asymmetry": 0.65, "Vzz_axis": "at 49° to its shortest bond (to Ni)"}, "Pt2": {"Vzz_1e21_V_per_m2": -2.03, "asymmetry": 0.59, "Vzz_axis": "at 40° to its shortest bond (to Ni)"}, "Pt3": {"Vzz_1e21_V_per_m2": -5.13, "asymmetry": 0.57, "Vzz_axis": "at 50° to its shortest bond (to Ni)"}, "Pt4": {"Vzz_1e21_V_per_m2": -2.7, "asymmetry": 0.77, "Vzz_axis": "towards a neighbouring Pt"}}}, "structure": {"cell": {"a": 4.661, "b": 5.342, "c": 7.066, "alpha": 68.31, "beta": 89.58, "gamma": 90.22}, "sites": [["Ni", "1a", 0, 0, 0], ["Ni", "2i", 0.1628, 0.0843, 0.3331], ["Ni", "2i", 0.3351, 0.6628, 0.6654], ["Pt", "1c", 0, 0.5, 0], ["Pt", "2i", 0.1694, 0.5878, 0.3357], ["Pt", "2i", 0.3271, 0.1506, 0.6571], ["Pt", "2i", 0.4968, 0.2459, 0.0064]], "relaxed_in": "r²SCAN", "starting_structure": "a calculated one from the Alexandria database"}, "ground_state": {"method": "r²SCAN", "program": "our DFT code", "energy_above_hull_meV_per_atom": 45, "magnetic_order": "ferromagnetic"}, "notes_on_the_results": {"notes": ["At Pt4, a coarser mesh of k-points changes the gradient by 5%.", "By Löwdin's projections in our DFT code, Pt1's d orbitals hold 9.00 electrons, and dxy + dx²−y² − (dxz + dyz)/2 − dz² is −0.05, with z along the axis of Vzz; Pt3's d orbitals hold 9.02 electrons, and dxy + dx²−y² − (dxz + dyz)/2 − dz² is +0.04, with z along the axis of Vzz; Pt4's d orbitals hold 8.99 electrons, and dxy + dx²−y² − (dxz + dyz)/2 − dz² is +0.04, with z along the axis of Vzz. These counts move charge from anions to cations, so they compare only between sites with like neighbours, and to about 0.03 electron. A positive imbalance makes Vzz more positive, but uneven p orbitals, which aren't counted, often outweigh it.", "The gradient at Pt1, Pt2, Pt3 and Pt4 is what is left of large parts that cancel.", "The gradient at Ni1, Ni2 and Ni3 is less sure than the known error says. In our repeats of gradients over 0.3 × 10²¹ V/m² that passed our other checks, our DFT code's and VASP's sizes differed by over a quarter at 17 of 48 sites of Ni, against 4% of the sites of most other elements.", "At Ni1, Ni2 and Ni3, a coarser mesh of k-points may change the gradient by up to a quarter, or by 0.04 × 10²¹ V/m² where it is small.", "We haven't compared a gradient at Pt1, Pt2, Pt3 and Pt4 with measurement, so the known error doesn't cover it.", "Where the asymmetry is near 1, Vzz's sign and axis say little."]}, "run_times": {"this_property": ["Our DFT code, r²SCAN single point with electric field gradients (12 atoms, 1,260 k-points, spin-polarised): 12 min on 16 vCPUs (Intel Xeon).", "Our DFT code, r²SCAN single point with electric field gradients on a coarser k-mesh as a check (12 atoms, 594 k-points, spin-polarised): 2.5 min on 16 vCPUs (Intel Xeon).", "Our DFT code, r²SCAN single point (12 atoms, 594 k-points, spin-polarised): 4.7 min on 16 vCPUs (AMD EPYC).", "Together these used 5.2 vCPU-hours."]}}